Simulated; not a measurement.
{"formula": "AgCuAl2Te4", "space_group": "I-42m", "property": "Seebeck coefficient against doping and temperature", "of": {"carriers": "electrons"}, "method": {"name": "Boltzmann equation at a constant relaxation time, on HSE06's bands with spin–orbit coupling, as our own script fitted them to its levels and r²SCAN's", "program": "The DFT code and BoltzTraP2 26.3.1", "known_error": "In our tests on 16 doped crystals with gaps under 1 eV in r²SCAN, it missed 66 measured coefficients by 20 μV/K in the median, and nine in ten by under 70."}, "notes": ["BoltzTraP2 interpolated the bands from 163 k-points that symmetry leaves distinct, and misses further points near the edges by about 1 meV.", "Each mass is that of one parabolic band with as many electrons and the same conductivity or Seebeck coefficient.", "The values without an axis are for grains of all orientations side by side.", "While one sign of carrier conducts, the coefficient depends on how the relaxation time changes with energy, and not on its length. The second set of values has scattering in proportion to the density of states, which in doped crystals missed measurements by more, nearly always falling short, and sometimes had the wrong sign.", "Doping only moves the Fermi level in the static crystal's bands, which is crude at 10²¹ per cm³. Phonon drag and polarons are left out, and whether the crystal can be so doped or so heated isn't calculated.", "The remaining notes are on the crystal's structure and ground state.", "r²SCAN+rVV10 puts Cu's and Ag's filled d levels too high, so such a compound's gap is typically 0.6 to 1.1 eV too narrow, and can close.", "With spin–orbit coupling a gap in r²SCAN+rVV10 is usually too narrow, so it needn't be nearer the real one than the gap without."], "caution": "Some of these results are doubtful; see the notes after them.", "structure": {"cell": {"a": 6.072, "c": 12.382}, "sites": [["Ag", "2a", 0, 0, 0], ["Cu", "2b", 0, 0, 0.5], ["Al", "4d", 0, 0.5, 0.25], ["Te", "8i", 0.2368, 0.2368, 0.3747]], "relaxed_in": "r²SCAN+rVV10", "starting_structure": "a calculated one from the Alexandria database"}, "values": {"net_doping_per_cm3": [1e+18, 1e+19, 1e+20, 1e+21], "seebeck_coefficient_microvolt_per_K": {"300 K": [-290, -151, -67, null], "600 K": [-446, -266, -127, null], "900 K": [-537, -345, -182, null]}, "seebeck_coefficient_with_scattering_by_density_of_states_microvolt_per_K": {"300 K": [-202, -43, -27, null], "600 K": [-314, -136, -48, null], "900 K": [-397, -209, -75, null]}, "seebeck_coefficient_by_axis_microvolt_per_K": {"a": {"300 K": [-291, -152, -69, null], "600 K": [-449, -268, -130, null], "900 K": [-542, -350, -188, null]}, "c": {"300 K": [-287, -149, -63, null], "600 K": [-439, -258, -118, null], "900 K": [-521, -329, -162, null]}}, "conductivity_over_relaxation_time_1e18_per_ohm_m_s": {"300 K": [0.16, 1.4, 11, null], "600 K": [0.13, 1.2, 10, null], "900 K": [0.11, 1.1, 9.6, null]}, "conductivity_over_relaxation_time_by_axis_1e18_per_ohm_m_s": {"a": {"300 K": [0.17, 1.6, 12, null], "600 K": [0.14, 1.4, 12, null], "900 K": [0.12, 1.2, 11, null]}, "c": {"300 K": [0.13, 1.2, 8.5, null], "600 K": [0.1, 0.98, 7.9, null], "900 K": [0.084, 0.82, 6.9, null]}}, "undoped_seebeck_coefficient_microvolt_per_K": {"900 K": -377}, "undoped_seebeck_coefficient_with_scattering_by_density_of_states_microvolt_per_K": {"900 K": -603}, "undoped_seebeck_coefficient_by_axis_microvolt_per_K": {"a": {"900 K": -406}, "c": {"900 K": -299}}, "undoped_conductivity_over_relaxation_time_1e18_per_ohm_m_s": {"900 K": 0.0013}, "undoped_conductivity_over_relaxation_time_by_axis_1e18_per_ohm_m_s": {"a": {"900 K": 0.0014}, "c": {"900 K": 0.001}}, "undoped_carriers_of_each_sign_per_cm3": {"900 K": 8400000000000000.0}, "fermi_level_above_the_conduction_band_bottom_eV": {"300 K": [-0.01, 0.07, 0.22, null], "600 K": [-0.11, 0.02, 0.2, null], "900 K": [-0.24, -0.06, 0.16, null]}, "conductivity_mass_in_electron_masses": {"300 K": [0.18, 0.2, 0.26, null], "600 K": [0.22, 0.23, 0.27, null], "900 K": [0.26, 0.26, 0.29, null]}, "seebeck_mass_in_electron_masses": {"300 K": [0.2, 0.29, 0.5, null], "600 K": [0.35, 0.39, 0.52, null], "900 K": [0.47, 0.48, 0.59, null]}, "highest_power_factor_over_relaxation_time_1e10_W_per_m_K2_s": {"300 K": 6.0, "600 K": 25, "900 K": 51}, "doping_at_that_power_factor_per_cm3": {"300 K": 7e+20, "600 K": 8e+20, "900 K": 9e+20}, "seebeck_coefficient_at_that_power_factor_microvolt_per_K": {"300 K": -33, "600 K": -66, "900 K": -90}, "with_a_coefficient_of_at_least_100_microvolt_per_K": {"highest_power_factor_over_relaxation_time_1e10_W_per_m_K2_s": {"300 K": 5.0, "600 K": 18, "900 K": 48}, "doping_at_that_power_factor_per_cm3": {"300 K": 4e+19, "600 K": 2e+20, "900 K": 7e+20}, "seebeck_coefficient_at_that_power_factor_microvolt_per_K": {"300 K": -101, "600 K": -100, "900 K": -100}}, "gap_of_these_bands_eV": 1.3}, "ground_state": {"method": "r²SCAN+rVV10", "program": "dft", "energy_above_hull_meV_per_atom": 22, "magnetic_order": "none"}, "notes_on_the_results": {"notes": ["The bands are r²SCAN's, corrected by a fit to HSE06's own levels at 39 k-points. Near the edges the fit misses a point that is left out of it by about 2 meV, on average.", "The bands have a gap of 1.30 eV, against a gap of 0.89 eV in r²SCAN with spin–orbit coupling.", "Within 0.3 eV of their bottom, the conduction bands have minima at Γ (one valley) and at the zone-boundary point k = (0.5, 0.5, 0) (2 valleys, 0.10 eV higher). Here k is in the reciprocal axes of the conventional cell. Valleys with a barrier of under 15 meV between them count as one.", "The undoped values hang on the gap, and the coefficient above all on the assumption that electrons and holes have the same relaxation time. At 900 K they hold only for a perfect crystal, since a real one's defects can outnumber so few carriers. At 300 and 600 K the gap is too wide for the sums to give them.", "A null Seebeck coefficient at one doping is where the Fermi level would lie over 0.5 eV beyond the gap, which wasn't calculated.", "The highest power factor is sought among the dopings of 10¹⁷ to 10²¹ per cm³ that give the coefficient the carriers' own sign, and leave the Fermi level within 0.5 eV of the gap. At 300, 600 and 900 K it is still rising at one of those limits. At 300, 600 and 900 K its coefficient is under 100 μV/K in size, so the carriers' own conduction of heat would leave a poor thermoelectric."]}, "run_times": {"this_property": ["r²SCAN single point, 2 runs (8 atoms): 7 s (36 k-points) and 14 s (200 k-points) on 4 vCPUs (AMD EPYC).", "r²SCAN single point with band energies, 2 runs (8 atoms, 36 k-points): 10 s (bands at 14 k-points) and 15 s (bands at 49 k-points) on 4 vCPUs (AMD EPYC).", "r²SCAN+SOC single point with band energies, 3 runs (8 atoms, 36 k-points): from 15 s (bands at 27 k-points) to 29 s (bands at 91 k-points) on 16 vCPUs (AMD EPYC), summing to 68 s.", "r²SCAN+SOC single point with band energies, 2 runs (8 atoms, 36 k-points): 18 s (bands at 3 k-points) and 20 s (bands at 5 k-points) on 4 vCPUs (AMD EPYC).", "Gaussian-process model of a hybrid's correction to the bands, 3 runs: 1 s each on 4 vCPUs (Intel Xeon), summing to 3 s.", "HSE06+SOC single point with band energies, 2 runs (8 atoms, 16 k-points, light settings): 2.2 min (bands at 15 k-points) and 2.2 min (bands at 19 k-points) on 16 vCPUs (AMD EPYC).", "BoltzTraP2, band interpolation and Boltzmann transport (8 atoms, 16 bands, 163 irreducible k-points): 10 s on 4 vCPUs (Intel Xeon).", "BoltzTraP2, band interpolation and search for valleys (8 atoms, 16 bands, 163 irreducible k-points): 9 s on 4 vCPUs (Intel Xeon).", "Together these used 95 vCPU-minutes."]}}